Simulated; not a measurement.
{"formula": "Ba3YMo2O9", "space_group": "C2/m", "property": "relaxed structure and formation energy", "method": {"name": "r²SCAN+U (U = 2.7 eV on Mo)", "program": "dft", "known_error": "On oxides and halides with a U in our tests, it missed measured formation enthalpies by 0.03 eV per atom and volumes by 1% on average. Its competing phases and elements may have used any of our builds. Put on one zero, their energies agreed within 0.13 meV per atom in nine of ten, but about one magnetic run in fifty ended in another state."}, "notes": ["A learned potential took the relaxation's first steps, and DFT finished it. No distortion of lower symmetry was looked for, except any that an order of spins or orbitals brings, so the crystal may be unstable against one.", "The hull is built from a list of measured and predicted phases of these elements, in the same method. Most of those were relaxed by a learned potential and then loosely by DFT, which in a few left the potential's cell as it was.", "The energies of the metals with a U, and of O₂, F₂ and Cl₂, each have a shift that is fitted to measured formation enthalpies.", "A label such as Ba1 counts that element's sites, in the structure's order.", "The formation energy is relative to bcc Ba, hcp Y (ferromagnetic in r²SCAN, unlike the real metal; the moments lower that metal by about 40 meV per Y atom), Mo's fitted energy and O₂'s fitted energy.", "Its gap is called direct or indirect in the zone of the magnetic cell, which is twice as large as the crystal's primitive cell and folds its bands.", "The gap in r²SCAN+U may be too narrow, but a U on Mo or W can also open a gap in a crystal that is really a metal.", "r²SCAN+U can choose the wrong magnetic order, or give one to a crystal that really has none.", "With a U, an order of the d orbitals can distort a crystal far more than it really does."], "caution": "Some of these results are doubtful; see the notes after them.", "values": {"formation_energy_eV_per_atom": -2.899, "energy_above_hull_meV_per_atom": 40, "band_gap_eV": 0.99, "gap_is_direct": true, "least_direct_gap_eV": 0.99, "density_g_per_cm3": 6.21, "volume_Å3_per_atom": 14.92, "magnetic_order": "antiferromagnetic", "kind_of_order_is_decided_in_this_method": true, "net_moment_μB_per_formula_unit": 0.0, "dimensions_of_bonding": 3, "is_polar": false, "nearest_neighbours_Å": {"Mo–O": 1.93, "Y–O": 2.21, "Ba–O": 2.75}, "neighbours": {"Ba1 and Ba3": "12 O at 2.75 to 3.21 Å", "Ba2": "12 O at 2.90 to 3.19 Å [BaO₁₂ cuboctahedron]", "Y1 and Y2": "6 O at 2.21 to 2.24 Å [YO₆ octahedron]", "Mo1": "6 O at 1.95 to 2.14 Å and 1 Mo at 2.53 Å [MoO₆ octahedron, angles 84 to 94°]", "Mo2": "6 O at 1.93 to 2.04 Å and 1 Mo at 2.53 Å [MoO₆ octahedron, angles 87 to 94°]", "O1, O2, O4 and O5": "1 Mo at 1.93 to 1.99 Å, 1 Y at 2.21 to 2.24 Å and 4 Ba at 2.86 to 3.21 Å", "O3 and O6": "2 Mo at 2.02 to 2.14 Å (75° apart) and 4 Ba at 2.75 to 3.04 Å"}, "shortest_distances_of_other_pairs_Å": {"Ba–Mo": 3.55, "Ba–Y": 3.57}, "lowest_mixture_of_other_formulas": [{"formula": "Ba2YMoO6", "space_group": "C2/m", "share_of_atoms": 0.667, "formation_energy_eV_per_atom": -3.088, "structure_is_by_analogy": true}, {"formula": "BaMoO3", "space_group": "P4/mmm", "share_of_atoms": 0.333, "formation_energy_eV_per_atom": -2.641, "structure_is_by_analogy": true}], "energy_above_that_mixture_meV_per_atom": 40}, "structure": {"cell": {"a": 10.409, "b": 5.952, "c": 14.449, "beta": 90.11}, "sites": [["Ba", "4i", 0.0025, 0, 0.2527], ["Ba", "4i", 0.3323, 0, 0.5976], ["Ba", "4i", 0.3324, 0, 0.8993], ["Y", "2a", 0, 0, 0], ["Y", "2c", 0, 0, 0.5], ["Mo", "4i", 0.3335, 0, 0.3366], ["Mo", "4i", 0.3342, 0, 0.1614], ["O", "4i", 0.1711, 0, 0.4095], ["O", "4i", 0.175, 0, 0.0901], ["O", "4i", 0.4923, 0, 0.2425], ["O", "8j", 0.0861, 0.2633, 0.5904], ["O", "8j", 0.0901, 0.262, 0.9114], ["O", "8j", 0.2472, 0.2646, 0.7542]], "relaxed_in": "r²SCAN+U (U = 2.7 eV on Mo)", "before_relaxation": {"source": "a guess, made by putting other elements into another crystal's structure, and relaxing or resizing it with learned potentials", "space_group": "P6_3/mmc", "cell": {"a": 5.968, "c": 14.276}, "sites": [["Ba", "2b", 0, 0, 0.25], ["Ba", "4f", "1/3", "2/3", 0.0992], ["Y", "2a", 0, 0, 0], ["Mo", "4f", "1/3", "2/3", 0.6651], ["O", "6h", 0.5048, 0.0096, 0.25], ["O", "12k", 0.1753, 0.3506, 0.5913]]}}, "notes_on_the_results": {"notes": ["The crystal's structure is within 0.1 Å of space group P-3m1.", "The crystal's relaxation began in space group P6_3/mmc with 30 atoms in the primitive cell, and didn't keep that symmetry.", "Through its 12 O, Ba1 shares faces with 6 Ba, 2 Y and 6 Mo, and corners with 12 Ba. Through their 12 O, Ba2 and Ba3 each share faces with 7 Ba, 3 Y and 4 Mo, and corners with 9 Ba and 3 Mo. Through its 6 O, each Y shares faces with 8 Ba, and corners with 6 Mo. Through its 6 O, each Mo shares faces with 7 Ba and 1 Mo, and corners with 3 Ba and 3 Y.", "No other structure of this formula was found to lie lower.", "Occupations of the d shells' natural orbitals, out of 1 for each spin, with U = 2.7 eV on Mo: Mo1, majority 0.97, 0.77, 0.37, 0.35, 0.29 and minority 0.35, 0.34, 0.33, 0.24, 0.20; Mo2, majority 0.85, 0.40, 0.39, 0.32 × 2 and minority 0.45, 0.38 × 2, 0.30 × 2.", "The electrons with a U may settle in several states, and this is the lowest that a search found in this cell. The orbitals with a U have less symmetry than the starting structure, and the atoms were free to follow.", "A U works against bonds between atoms of Mo or W, and favours moments in their place. In our tests on real crystals that kept such bonds, the U raised the energies above the hull of four oxides of the type A₂Mo₃O₈ by 90 to 125 meV per atom, but those of two other oxides by under 40. There are such bonds in this crystal, whose energy above the hull may therefore be much too high, unless the competing phases have them too."]}, "run_times": {"relaxation_and_ground_state": ["The learned potential PET-MAD, first guess at the structure, which DFT may not use (30 atoms): 15 s on 4 vCPUs (AMD EPYC).", "r²SCAN+U single point, 2 runs (30 atoms, 32 k-points, spin-polarised): 92 s to 4.5 min each on 4 vCPUs (Intel Xeon).", "r²SCAN+U single point (30 atoms, 32 k-points, spin-polarised): 2.1 min on 16 vCPUs (AMD EPYC).", "r²SCAN+U search for the lowest filling of the orbitals, 2 runs (30 atoms, 9 k-points, spin-polarised, light settings): 12 min each on 4 vCPUs (Intel Xeon).", "r²SCAN+U search for the lowest filling of the orbitals (60 atoms, 6 k-points, spin-polarised, light settings): 45 s on 16 vCPUs (Intel Xeon).", "r²SCAN+U single point (30 atoms, 32 k-points, spin-polarised): 51 s on 4 vCPUs (Intel Xeon).", "r²SCAN+U single point, 34 runs: from 11 s (30 atoms, 50 k-points, light settings) to 2.4 min (60 atoms, 60 k-points, spin-polarised) on 16 vCPUs, summing to 22 min.", "r²SCAN+U single point, with its SCF unconverged (30 atoms, 32 k-points, spin-polarised): 11 min on 4 vCPUs (Intel Xeon).", "r²SCAN+U relaxation, 5 runs (30 atoms, spin-polarised): from 63 s (50 k-points, 16 steps) to 91 s (42 k-points, 13 steps) on 16 vCPUs, summing to 6.4 min.", "r²SCAN+U single point with band energies, 2 runs (60 atoms, 60 k-points, spin-polarised): 91 s (bands at 16 k-points) and 4.7 min (bands at 74 k-points) on 16 vCPUs (Intel Xeon).", "Together these used 13 vCPU-hours."]}}